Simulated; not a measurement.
{"formula": "P4ON6", "space_group": "Pc", "property": "electric field gradients and quadrupole couplings", "method": {"name": "r²SCAN", "program": "dft", "known_error": "In our tests on 74 crystals, 83 quadrupole couplings of various elements lay typically 10% from the measured ones, and within 25% four times in five, though small ones can be far off."}, "notes": ["The gradients are for atoms at rest. Vzz is the tensor's principal value of largest size. A coupling is the size of eQVzz/h, for the isotope's tabulated quadrupole moment Q (Stone, IAEA, INDC(NDS)-0833, 2021). A site's number counts its element's sites in the structure's order.", "The remaining notes are on the crystal's structure and ground state.", "The gap in r²SCAN is typically 20 to 30% too narrow, by our tests."], "caution": "Some of these results are doubtful; see the notes after them.", "values": {"sites": {"P1": {"Vzz_1e21_V_per_m2": 6.19, "asymmetry": 0.67}, "P2": {"Vzz_1e21_V_per_m2": 4.68, "asymmetry": 0.82}, "P3": {"Vzz_1e21_V_per_m2": -4.67, "asymmetry": 0.97}, "P4": {"Vzz_1e21_V_per_m2": 6.57, "asymmetry": 0.88}, "P5": {"Vzz_1e21_V_per_m2": 4.29, "asymmetry": 0.55}, "P6": {"Vzz_1e21_V_per_m2": -5.97, "asymmetry": 0.22}, "P7": {"Vzz_1e21_V_per_m2": 4.88, "asymmetry": 0.81}, "P8": {"Vzz_1e21_V_per_m2": 6.05, "asymmetry": 0.8}, "P9": {"Vzz_1e21_V_per_m2": 6.17, "asymmetry": 0.73}, "P10": {"Vzz_1e21_V_per_m2": 4.2, "asymmetry": 0.75}, "P11": {"Vzz_1e21_V_per_m2": 4.36, "asymmetry": 0.81}, "P12": {"Vzz_1e21_V_per_m2": 5.95, "asymmetry": 0.8}, "O1": {"Vzz_1e21_V_per_m2": 13.8, "asymmetry": 0.36, "isotope": "17O", "quadrupole_coupling_size_MHz": 8.52, "highest_NQR_line_MHz": 2.49}, "O2": {"Vzz_1e21_V_per_m2": 15.7, "asymmetry": 0.08, "isotope": "17O", "quadrupole_coupling_size_MHz": 9.69, "highest_NQR_line_MHz": 2.9}, "O3": {"Vzz_1e21_V_per_m2": 15.6, "asymmetry": 0.04, "isotope": "17O", "quadrupole_coupling_size_MHz": 9.67, "highest_NQR_line_MHz": 2.9}, "N1": {"Vzz_1e21_V_per_m2": 6.29, "asymmetry": 0.28, "Vzz_axis": "at 20° to its shortest bond (to P)", "isotope": "14N", "quadrupole_coupling_size_MHz": 3.11, "highest_NQR_line_MHz": 2.55}, "N2": {"Vzz_1e21_V_per_m2": -8.22, "asymmetry": 0.08, "Vzz_axis": "at 87° to its shortest bond (to P)", "isotope": "14N", "quadrupole_coupling_size_MHz": 4.06, "highest_NQR_line_MHz": 3.13}, "N3": {"Vzz_1e21_V_per_m2": -8.34, "asymmetry": 0.04, "Vzz_axis": "at 83° to its shortest bond (to P)", "isotope": "14N", "quadrupole_coupling_size_MHz": 4.12, "highest_NQR_line_MHz": 3.13}, "N4": {"Vzz_1e21_V_per_m2": 6.59, "asymmetry": 0.18, "Vzz_axis": "at 15° to its shortest bond (to P)", "isotope": "14N", "quadrupole_coupling_size_MHz": 3.26, "highest_NQR_line_MHz": 2.59}, "N5": {"Vzz_1e21_V_per_m2": 5.81, "asymmetry": 0.34, "Vzz_axis": "at 22° to its shortest bond (to P)", "isotope": "14N", "quadrupole_coupling_size_MHz": 2.87, "highest_NQR_line_MHz": 2.4}, "N6": {"Vzz_1e21_V_per_m2": 6.89, "asymmetry": 0.13, "Vzz_axis": "towards a neighbouring P", "isotope": "14N", "quadrupole_coupling_size_MHz": 3.41, "highest_NQR_line_MHz": 2.67}, "N7": {"Vzz_1e21_V_per_m2": 6.3, "asymmetry": 0.26, "Vzz_axis": "at 14° to its shortest bond (to P)", "isotope": "14N", "quadrupole_coupling_size_MHz": 3.12, "highest_NQR_line_MHz": 2.54}, "N8": {"Vzz_1e21_V_per_m2": -7.96, "asymmetry": 0.15, "Vzz_axis": "at 81° to its shortest bond (to P)", "isotope": "14N", "quadrupole_coupling_size_MHz": 3.93, "highest_NQR_line_MHz": 3.1}, "N9": {"Vzz_1e21_V_per_m2": -7.93, "asymmetry": 0.09, "Vzz_axis": "at 84° to its shortest bond (to P)", "isotope": "14N", "quadrupole_coupling_size_MHz": 3.92, "highest_NQR_line_MHz": 3.03}, "N10": {"Vzz_1e21_V_per_m2": 6.16, "asymmetry": 0.25, "Vzz_axis": "at 19° to its shortest bond (to P)", "isotope": "14N", "quadrupole_coupling_size_MHz": 3.04, "highest_NQR_line_MHz": 2.47}, "N11": {"Vzz_1e21_V_per_m2": 6.1, "asymmetry": 0.33, "Vzz_axis": "at 23° to its shortest bond (to P)", "isotope": "14N", "quadrupole_coupling_size_MHz": 3.01, "highest_NQR_line_MHz": 2.51}, "N12": {"Vzz_1e21_V_per_m2": 6.39, "asymmetry": 0.13, "Vzz_axis": "at 17° to its shortest bond (to P)", "isotope": "14N", "quadrupole_coupling_size_MHz": 3.16, "highest_NQR_line_MHz": 2.47}, "N13": {"Vzz_1e21_V_per_m2": 6.56, "asymmetry": 0.13, "Vzz_axis": "at 16° to its shortest bond (to P)", "isotope": "14N", "quadrupole_coupling_size_MHz": 3.24, "highest_NQR_line_MHz": 2.54}, "N14": {"Vzz_1e21_V_per_m2": -8.41, "asymmetry": 0.01, "Vzz_axis": "at 89° to its shortest bond (to P)", "isotope": "14N", "quadrupole_coupling_size_MHz": 4.16, "highest_NQR_line_MHz": 3.13}, "N15": {"Vzz_1e21_V_per_m2": -8.35, "asymmetry": 0.01, "Vzz_axis": "at 90° to its shortest bond (to P)", "isotope": "14N", "quadrupole_coupling_size_MHz": 4.13, "highest_NQR_line_MHz": 3.11}, "N16": {"Vzz_1e21_V_per_m2": 6.46, "asymmetry": 0.12, "Vzz_axis": "at 17° to its shortest bond (to P)", "isotope": "14N", "quadrupole_coupling_size_MHz": 3.19, "highest_NQR_line_MHz": 2.49}, "N17": {"Vzz_1e21_V_per_m2": 6.42, "asymmetry": 0.11, "Vzz_axis": "at 16° to its shortest bond (to P)", "isotope": "14N", "quadrupole_coupling_size_MHz": 3.17, "highest_NQR_line_MHz": 2.47}, "N18": {"Vzz_1e21_V_per_m2": 6.07, "asymmetry": 0.27, "Vzz_axis": "at 20° to its shortest bond (to P)", "isotope": "14N", "quadrupole_coupling_size_MHz": 3.0, "highest_NQR_line_MHz": 2.45}}}, "structure": {"cell": {"a": 15.26, "b": 6.076, "c": 9.656, "beta": 107.78}, "sites": [["P", "2a", 0, 0.0374, 0], ["P", "2a", 0.0564, 0.2589, 0.3012], ["P", "2a", 0.1808, 0.2376, 0.178], ["P", "2a", 0.2388, 0.4491, 0.4811], ["P", "2a", 0.3276, 0.0538, 0.6676], ["P", "2a", 0.3896, 0.2476, 0.9713], ["P", "2a", 0.513, 0.2455, 0.8505], ["P", "2a", 0.5687, 0.4574, 0.1512], ["P", "2a", 0.6606, 0.0473, 0.3362], ["P", "2a", 0.7216, 0.2515, 0.6378], ["P", "2a", 0.8461, 0.2542, 0.5119], ["P", "2a", 0.9074, 0.4472, 0.8154], ["O", "2a", 0.3081, 0.4158, 0.9093], ["O", "2a", 0.5995, 0.2422, 0.2463], ["O", "2a", 0.9655, 0.2432, 0.8964], ["N", "2a", 0.0631, 0.1017, 0.4323], ["N", "2a", 0.0716, 0.1433, 0.1504], ["N", "2a", 0.1629, 0.3677, 0.3241], ["N", "2a", 0.1837, 0.3911, 0.0499], ["N", "2a", 0.2536, 0.0526, 0.2316], ["N", "2a", 0.2971, 0.2619, 0.5697], ["N", "2a", 0.3849, 0.1151, 0.1027], ["N", "2a", 0.4072, 0.1352, 0.8244], ["N", "2a", 0.4934, 0.3657, 0.998], ["N", "2a", 0.5082, 0.4035, 0.7223], ["N", "2a", 0.5957, 0.0833, 0.9056], ["N", "2a", 0.6512, 0.4456, 0.6079], ["N", "2a", 0.7169, 0.0612, 0.7438], ["N", "2a", 0.7359, 0.1641, 0.478], ["N", "2a", 0.831, 0.3402, 0.6707], ["N", "2a", 0.8508, 0.4488, 0.4089], ["N", "2a", 0.917, 0.0621, 0.5415], ["N", "2a", 0.9731, 0.4199, 0.2498]], "relaxed_in": "r²SCAN", "starting_structure": "a calculated one from the Alexandria database"}, "ground_state": {"method": "r²SCAN", "program": "dft", "energy_above_hull_meV_per_atom": 11, "magnetic_order": "none"}, "notes_on_the_results": {"notes": ["By Löwdin's projections, N14's p orbital along the axis of Vzz holds 1.75 electrons, and the two across it 1.37 each on average; N15's p orbital along the axis of Vzz holds 1.75 electrons, and the two across it 1.37 each on average; N3's p orbital along the axis of Vzz holds 1.75 electrons, and the two across it 1.36 each on average. These counts move charge from anions to cations, so they compare only between sites with like neighbours, and to about 0.03 electron. In our tests such counts followed large changes of a gradient, but not always those of about 10%.", "Where the asymmetry is near 1, Vzz's sign and axis say little.", "The remaining notes are on the crystal's structure and ground state.", "The crystal lies 11 meV per atom above another structure of this formula, one from the Materials Project in space group Pnnm."]}, "run_times": {"this_property": ["r²SCAN single point with electric field gradients (66 atoms, 50 k-points): 42 s on 16 vCPUs (AMD EPYC).", "r²SCAN single point (66 atoms, 50 k-points): 83 s on 16 vCPUs (AMD EPYC).", "Together these used 33 vCPU-minutes."]}}